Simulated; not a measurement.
{"formula": "Sr2Ag2USe5", "space_group": "C2/m", "property": "magnetic ground state among collinear orders", "method": {"name": "r²SCAN+rVV10", "program": "dft", "known_error": "On compounds of Ce, Yb and the actinides in our tests, it told rightly whether a magnet has a net moment or is an antiferromagnet in 29 of 41, and gave moments to 30 of 43 that have no magnetic order. Its competing phases and elements may have used any of our builds. Put on one zero, their energies agreed within 0.13 meV per atom in nine of ten, but about one magnetic run in fifty ended in another state."}, "notes": ["The moments are spins alone, and a site's is that within a sphere whose radius is about 0.4 of its atom's shortest bond.", "A label such as Se2 counts that element's sites, in the structure's order.", "The values with spin–orbit coupling rest on a further run, with no atom moved and the spins started along c. All the others leave it out. A small change in an actinide's spin doesn't show that the coupling matters little.", "A partly filled 5f shell has several states in r²SCAN, and a calculation can end in one that is up to 0.1 eV per atom above the lowest, with another gap and another ranking of the magnetic orders.", "The moments on uranium are the spins alone, without the orbital moment, which opposes the spin and is usually as large or larger. The real moments on uranium, and their order, may be quite different, or they may vanish.", "r²SCAN puts the filled 5f levels of uranium too high and the empty ones too low, so the real gap may be much wider than r²SCAN's.", "With spin–orbit coupling a gap in r²SCAN+rVV10 is usually too narrow, so it needn't be nearer the real one than the gap without."], "caution": "Some of these results are doubtful; see the notes after them.", "structure": {"cell": {"a": 14.037, "b": 4.216, "c": 10.279, "beta": 120.4}, "sites": [["Ag", "4i", 0.4145, 0, 0.6752], ["Sr", "4i", 0.1602, 0, 0.7281], ["U", "2a", 0, 0, 0], ["Se", "2d", 0, 0.5, 0.5], ["Se", "4i", 0.1826, 0, 0.2927], ["Se", "4i", 0.3851, 0, 0.062]], "relaxed_in": "r²SCAN+rVV10", "starting_structure": "a calculated one, made by putting other elements into a structure from the Materials Project or the Crystallography Open Database and relaxing it with the learned potential PET-OMat"}, "values": {"magnetic_order": "antiferromagnetic", "kind_of_order_is_decided_in_this_method": false, "net_moment_μB_per_formula_unit": 0.0, "site_moments_μB": {"U": [2.04, -2.04], "Se2": [0.06, -0.06], "Se3": [0.04, -0.04]}, "with_spin_orbit": {"sizes_of_spin_moments_μB": {"U": 1.91}}, "without_it_on_the_same_k_points": {"sizes_of_spin_moments_μB": {"U": 2.04}}, "list_of_orders": [{"order": "the ground state's order (spins opposed in none of the U–U pairs at 4.22 Å, none at 7.33 Å and all at 9.29 Å)", "energy_meV_per_magnetic_atom": -0.8}, {"order": "spins opposed in none of the U–U pairs at 4.22 Å, none at 7.33 Å and half at 9.29 Å", "energy_meV_per_magnetic_atom": -0.4}, {"order": "spins opposed in none of the U–U pairs at 4.22 Å, all at 7.33 Å and none at 9.29 Å", "energy_meV_per_magnetic_atom": -0.4}, {"order": "parallel spins", "energy_meV_per_magnetic_atom": 0}, {"order": "spins opposed in all of the U–U pairs at 4.22 Å, half at 7.33 Å and half at 9.29 Å", "energy_meV_per_magnetic_atom": 11.4}]}, "ground_state": {"method": "r²SCAN+rVV10", "program": "dft", "energy_above_hull_meV_per_atom": 8}, "notes_on_the_results": {"notes": ["By their coarse meshes of k-points, the list's energies can be several meV off.", "The magnetic order is undecided, since the lowest states are too close to rank with confidence. One of them has a net moment of 2.0 μB per formula unit, and the values are for another. Spins are parallel out to 8.43 Å, and opposed in all of the U–U pairs at 9.29 Å and in none at 9.45 Å. The spins form alternating (001) layers, 8.9 Å apart.", "This is the lowest state found from eight collinear starts. The list's distances and energies, per U, are from rougher runs with fewer k-points, on the structure relaxed from parallel spins. With the full k-points, and relaxed only where that promised a gain, this state lies 0.8 meV per U below parallel spins. Relaxing this order promised next to no gain, so its structure is the one to which the parallel start relaxed. The gap depends on the order: in r²SCAN+rVV10 and on the same k-points, another state, with a net moment of 2.0 μB per formula unit, has a gap that is 0.06 eV narrower. The list leaves out further states, from +0.1 up.", "The ground state's band edges weren't searched for again with spin–orbit coupling, so its gap with that may be too wide."]}}